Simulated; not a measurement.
{"formula": "CuSn4S8", "space_group": "F-43m", "property": "Bader charges", "method": {"name": "r²SCAN, with Bader's analysis of the density", "program": "our DFT code", "known_error": "In our tests on over 100 crystals, our DFT code's and VASP's mean charges of an element differed by 0.01 e in the median, and by about 0.3 e at most, in perchlorates, where our DFT code's match a calculation with all the electrons."}, "notes": ["A Bader charge is not an oxidation state: in a salt it's usually smaller, and in an alloy it also counts how the atoms share the space.", "Our own script averages the atoms' charges, and gives any maximum of the density on a bond between two like atoms of a non-metal or metalloid to those atoms.", "Electrons between the atoms, as in an electride, count as an atom's unless the density has a maximum there.", "The values leave out spin–orbit coupling."], "values": {"mean_charges_e": {"Cu": 0.61, "Sn": 1.58, "S": -0.87}, "mean_basin_volumes_Å3": {"Cu": 14.7, "Sn": 15.3, "S": 26.7}}, "structure": {"cell": {"a": 10.497}, "sites": [["Cu", "4a", 0, 0, 0], ["Sn", "16e", 0.3781, 0.3781, 0.3781], ["S", "16e", 0.127, 0.127, 0.127], ["S", "16e", 0.6238, 0.6238, 0.6238]], "relaxed_in": "r²SCAN", "starting_structure": "a calculated one from the Materials Project"}, "ground_state": {"method": "r²SCAN", "program": "our DFT code", "energy_above_hull_meV_per_atom": 22, "magnetic_order": "none"}, "notes_on_the_results": {"notes": ["The remaining notes are on the crystal's structure and ground state.", "The ground state's Fermi level lies about 0.6 eV above a gap of about 0.8 eV, with 1 electron between them for every 13 atoms."]}, "run_times": {"this_property": ["Our DFT code, r²SCAN single point with Bader charges (13 atoms, 7×7×7 k-mesh): 24 s on 4 vCPUs (AMD EPYC)."]}}